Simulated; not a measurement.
{"formula": "K4U3S10", "space_group": "I4mm", "property": "Bader charges", "method": {"name": "r²SCAN+rVV10, with Bader's analysis of the density", "program": "our DFT code", "known_error": "In our tests on over 100 crystals, our DFT code's and VASP's mean charges of an element differed by 0.01 e in the median, and by about 0.3 e at most, in perchlorates, where our DFT code's match a calculation with all the electrons."}, "notes": ["Sites are numbered by element in the order of the structure's list, and are given only where an element's atoms differ by 0.05 e or more.", "A Bader charge is not an oxidation state: in a salt it's usually smaller, and in an alloy it also counts how the atoms share the space.", "Our own script averages the atoms' charges, and gives any maximum of the density on a bond between two like atoms of a non-metal or metalloid to those atoms.", "Electrons between the atoms, as in an electride, count as an atom's unless the density has a maximum there.", "The values leave out spin–orbit coupling.", "The remaining notes are on the crystal's structure and ground state.", "A partly filled 5f shell has several states in r²SCAN, and a calculation can end in one that is up to 0.1 eV per atom above the lowest, with another gap and another ranking of the magnetic orders. An order of the 5f electrons can distort a crystal far more here than it really does: in our tests it strained a cubic one by 3.5%.", "The ground state's moments on uranium are the spins alone, without the orbital moments that spin–orbit coupling brings. The real moments on uranium, and their order, may be quite different, or they may vanish.", "r²SCAN puts the filled 5f levels of uranium too high and the empty ones too low, which can close a gap, and then makes its magnetic order unreliable.", "r²SCAN+rVV10 can give a metal moments that are too large, or that the real one lacks, and can choose the wrong order."], "structure": {"cell": {"a": 5.163, "c": 36.255}, "sites": [["K", "2a", 0, 0, 0], ["K", "2a", 0, 0, 0.1282], ["K", "2a", 0, 0, 0.2693], ["K", "2a", 0, 0, 0.4046], ["U", "2a", 0, 0, 0.5574], ["U", "2a", 0, 0, 0.7007], ["U", "2a", 0, 0, 0.8436], ["S", "2a", 0, 0, 0.4896], ["S", "2a", 0, 0, 0.6316], ["S", "2a", 0, 0, 0.7745], ["S", "2a", 0, 0, 0.9101], ["S", "4b", 0, 0.5, 0.0622], ["S", "4b", 0, 0.5, 0.2042], ["S", "4b", 0, 0.5, 0.3422]], "relaxed_in": "r²SCAN+rVV10", "starting_structure": "a calculated one from the Alexandria database"}, "values": {"mean_charges_e": {"K": 0.86, "U": 2.16, "S": -0.99}, "charges_of_unlike_sites_e": {"S1": -1.05, "S2": -0.99, "S3": -0.94, "S4": -0.88, "S5": -1.04, "S6": -1.02, "S7": -0.96}, "mean_basin_volumes_Å3": {"K": 22.8, "U": 17.8, "S": 33.4}}, "ground_state": {"method": "r²SCAN+rVV10", "program": "our DFT code", "energy_above_hull_meV_per_atom": 51, "magnetic_order": "ferrimagnetic", "kind_of_order_is_decided_in_this_method": false}, "notes_on_the_results": {"notes": ["The remaining notes are on the crystal's structure and ground state.", "The crystal's relaxation began in space group I4/mmm with 17 atoms in the primitive cell, and didn't keep that symmetry."]}, "run_times": {"this_property": ["Our DFT code, r²SCAN+rVV10 single point with Bader charges (17 atoms, 200 k-points, spin-polarised): 3.9 min on 16 vCPUs (Intel Xeon)."]}}